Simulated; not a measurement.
{"formula": "Mn4AuGeN2", "space_group": "P-6m2", "property": "electric field gradients and quadrupole couplings", "method": {"name": "r²SCAN", "program": "dft", "known_error": "These runs use the DFT code's usual PAW data, as the ground state did."}, "notes": ["The gradients are for atoms at rest. Vzz is the tensor's principal value of largest size. A coupling is the size of eQVzz/h, for the isotope's tabulated quadrupole moment Q (Stone, IAEA, INDC(NDS)-0833, 2021). A site's number counts its element's sites in the structure's order.", "Spin–orbit coupling is left out, which can move the gradients at and beside Au. In our tests it moved some heavy elements' by next to nothing, and Bi's in Bi₂Se₃ by over half.", "The gradients are those of the magnetic state, whose order, uneven filling of the orbitals or slight distortion can give a site a gradient or an asymmetry that the structure's symmetry forbids. Where it makes a site's atoms differ, the largest is given. An NQR line leaves out the hyperfine field of that order, which would split it.", "The remaining notes are on the crystal's structure and ground state.", "r²SCAN can give a metal moments that are too large, or that the real one lacks, and can choose the wrong order.", "r²SCAN's large moments on Mn made several metals' volumes over 5% too large in our tests."], "caution": "Some of these results are doubtful; see the notes after them.", "structure": {"cell": {"a": 2.998, "c": 12.982}, "sites": [["Mn", "2g", 0, 0, 0.3441], ["Mn", "2h", "1/3", "2/3", 0.1691], ["Au", "1a", 0, 0, 0], ["Ge", "1d", "1/3", "2/3", 0.5], ["N", "2i", "2/3", "1/3", 0.2565]], "relaxed_in": "r²SCAN", "starting_structure": "a calculated one from the Open Quantum Materials Database"}, "values": {"sites": {"Mn1": {"Vzz_1e21_V_per_m2": 0.68, "asymmetry": 0.64, "isotope": "55Mn", "quadrupole_coupling_size_MHz": 5.44, "highest_NQR_line_MHz": 1.53}, "Mn2": {"Vzz_1e21_V_per_m2": -1.8, "asymmetry": 0.41, "isotope": "55Mn", "quadrupole_coupling_size_MHz": 14.3, "highest_NQR_line_MHz": 4.17}, "Au": {"Vzz_1e21_V_per_m2": -7.36, "asymmetry": 0.71, "Vzz_axis": "along c", "isotope": "197Au", "quadrupole_coupling_size_MHz": 97.3, "highest_NQR_line_MHz": 52.6}, "Ge": {"Vzz_1e21_V_per_m2": -15.9, "asymmetry": 0.42, "isotope": "73Ge", "quadrupole_coupling_size_MHz": 75.2, "highest_NQR_line_MHz": 12.4}, "N": {"Vzz_1e21_V_per_m2": 0.4, "asymmetry": 0.67, "isotope": "14N", "quadrupole_coupling_size_MHz": 0.199, "highest_NQR_line_MHz": 0.182}}}, "ground_state": {"method": "r²SCAN", "program": "dft", "energy_above_hull_meV_per_atom": 61, "magnetic_order": "antiferromagnetic"}, "notes_on_the_results": {"notes": ["At Au, a coarser mesh of k-points changes the gradient by 7%.", "By Löwdin's projections in the DFT code, Au's d orbitals hold 9.71 electrons, and dxy + dx²−y² − (dxz + dyz)/2 − dz² is +0.04, with z along the axis of Vzz. These counts move charge from anions to cations, so they compare only between sites with like neighbours, and to about 0.03 electron. A positive imbalance makes Vzz more positive, but uneven p orbitals, which aren't counted, often outweigh it.", "The gradient at Au is less sure than the known error says. Those of linear gold(I) were 11 to 38% too small, and those of square-planar gold(III) up to 1.9 mm/s off, most of all where the measured one is near zero.", "At Mn1, Mn2, Ge and N, a coarser mesh of k-points may change the gradient by up to a quarter, or by 0.04 × 10²¹ V/m² where it is small.", "The remaining notes are on the crystal's structure and ground state.", "In its magnetic order, a distortion strains the crystal by up to 0.8% and shifts atoms by up to 0.09 Å, which is averaged out in the structure that is given."]}, "run_times": {"this_property": ["r²SCAN single point with electric field gradients (16 atoms, 952 k-points, spin-polarised): 89 s on 16 vCPUs (Intel Xeon).", "r²SCAN single point with electric field gradients on a coarser k-mesh as a check (16 atoms, 462 k-points, spin-polarised): 67 s on 16 vCPUs (Intel Xeon).", "r²SCAN single point (16 atoms, 648 k-points, spin-polarised): 53 s on 16 vCPUs (AMD EPYC).", "Together these used 56 vCPU-minutes."]}}